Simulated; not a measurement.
{"formula": "C4H6N2O7SSr", "space_group": "P-1", "property": "orbital make-up of the electronic states", "method": {"name": "r²SCAN+rVV10, with Löwdin's projections of the states", "program": "our DFT code", "known_error": "In our tests on 61 crystals, our DFT code and VASP agreed within 0.05 eV on a centre and 1 point on a share nine times in ten, but another choice of orbitals often changes a share by 10 to 60% of itself, and typically moves a centre by 0.1 eV, or by 0.3 for an early metal's d and 0.7 for a metal's p."}, "notes": ["Our DFT code projects the states on free atoms' orbitals, made orthogonal by Löwdin's method, and our own script averages over energy, so counts and shares are approximate.", "A shell's centre is the mean energy of the middle 80% of its filled states, over all its element's atoms, and its marks are the means around their 10% and 90% points. Its count includes its share of the bonds, so a formally empty shell has one too.", "Energies are from the valence-band top, and states are counted down to −12 eV. A shell may have gaps between its marks, so its centre is a mean and needn't be a level. Weight in a distant band can pull a mark far out, and the centre too.", "The shares of the highest filled and the lowest empty state are means over any states that are degenerate with them. Those within 0.3 eV can differ, since a flatter band nearby can outweigh that state.", "The rest of the states lies in shells that aren't named, such as most elements' outer s, or in no orbital, as between the atoms. Most metals' empty p shells aren't projected on, so their neighbours' counts and shares take in part of that weight.", "The empty d shell of Sr is projected on for the shares, and not for the counts.", "The d shell of Sr is wide enough to take in part of the neighbours' states, so its weight in the filled states can be too high.", "The remaining notes are on the crystal's structure and ground state.", "The gap in r²SCAN+rVV10 is typically 20 to 30% too narrow, by our tests."], "caution": "Some of these results are doubtful; see the notes after them.", "structure": {"cell": {"a": 7.001, "b": 8.927, "c": 9.056, "alpha": 118.28, "beta": 109.64, "gamma": 93.28}, "sites": [["Sr", "2i", 0.1969, 0.3385, 0.4006], ["C", "2i", 0.0839, 0.8989, 0.2877], ["C", "2i", 0.2287, 0.9931, 0.488], ["C", "2i", 0.2806, 0.7271, 0.5289], ["C", "2i", 0.3258, 0.9194, 0.5929], ["O", "2i", 0.0214, 0.9947, 0.2243], ["O", "2i", 0.0328, 0.605, 0.8583], ["O", "2i", 0.0418, 0.7339, 0.1978], ["O", "2i", 0.1107, 0.66, 0.518], ["O", "2i", 0.2963, 0.1719, 0.1151], ["O", "2i", 0.3777, 0.5443, 0.7644], ["O", "2i", 0.4133, 0.6455, 0.4909], ["N", "2i", 0.2912, 0.1676, 0.5837], ["N", "2i", 0.4609, 0.0392, 0.7632], ["H", "2i", -0.0017, 0.4795, 0.8142], ["H", "2i", 0.0307, 0.6606, 0.9812], ["H", "2i", 0.1805, 0.1144, 0.9906], ["H", "2i", 0.275, 0.5871, 0.8141], ["H", "2i", 0.3574, 0.0786, 0.1213], ["H", "2i", 0.4929, 0.647, 0.8182], ["S", "2i", 0.4596, 0.234, 0.789]], "relaxed_in": "r²SCAN+rVV10", "starting_structure": "a calculated one from the Materials Cloud three-dimensional crystals database, as copied in the data set Massive Atomic Diversity"}, "values": {"filled_shells": {"C 2p": {"electrons_per_atom": 2.2, "centre_eV": -5.68, "lower_mark_eV": -10.3, "upper_mark_eV": -0.9}, "O 2p": {"electrons_per_atom": 4.9, "centre_eV": -2.99, "lower_mark_eV": -6.9, "upper_mark_eV": -0.5}, "N 2p": {"electrons_per_atom": 3.6, "centre_eV": -3.6, "lower_mark_eV": -8.8, "upper_mark_eV": -1.4}, "H 1s": {"electrons_per_atom": 0.4, "centre_eV": -6.58, "lower_mark_eV": -7.5, "upper_mark_eV": -3.7}, "S 3p": {"electrons_per_atom": 3.2, "centre_eV": -3.52, "lower_mark_eV": -8.2, "upper_mark_eV": -0.4}}, "shares_within_0.3_eV_of_the_valence_band_top_percent": {"O 2p": 59, "S 3p": 19, "C 2p": 17, "N 2p": 3, "Sr 4d": 1, "the rest": 2}, "shares_within_0.3_eV_of_the_conduction_band_bottom_percent": {"N 2p": 45, "S 3p": 24, "C 2p": 19, "O 2p": 7, "Sr 4d": 1, "the rest": 4}, "shares_of_the_highest_filled_state_percent": {"O 2p": 57, "S 3p": 22, "C 2p": 18, "N 2p": 2, "the rest": 1}, "shares_of_the_lowest_empty_state_percent": {"N 2p": 43, "S 3p": 24, "C 2p": 20, "O 2p": 7, "the rest": 5}}, "ground_state": {"method": "r²SCAN+rVV10", "program": "our DFT code", "energy_above_hull_meV_per_atom": 139, "magnetic_order": "none"}, "notes_on_the_results": {"notes": ["What a shell has below the lowest energy that is counted, as in the 2s bands of N, O and F, is left out, so its count can be short. That limit may run through a band here, so the marks and centres of C 2p may depend on it."]}, "run_times": {"this_property": ["Our DFT code, r²SCAN+rVV10 single point with density of states, 2 runs (42 atoms, 4×4×4 k-mesh, 576-point k-mesh for the density of states): 1.7 to 2.6 min each on 16 vCPUs (AMD EPYC).", "Of these, the runs added for the analysis of the shells (methods run: r²SCAN+rVV10) used 27 vCPU-minutes.", "Of these, the runs added for the analysis of the band edges (methods run: r²SCAN+rVV10) used 42 vCPU-minutes.", "A calculation may also rest on runs that weren't added for it."]}}